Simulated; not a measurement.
{"formula": "TaP4S4Cl5", "space_group": "P-1", "property": "band gap", "method": {"name": "HSE06, without phonons or spin–orbit coupling, but for the values that name the coupling", "program": "dft", "known_error": ""}, "notes": ["The change that spin–orbit coupling makes to the gap is from HSE06 made self-consistent with it."], "values": {"band_gap_eV": 2.54, "gap_type": "direct", "valence_top_at": "Γ", "conduction_bottom_at": "Γ", "least_direct_gap_eV": 2.54, "band_gap_with_spin_orbit_eV": 2.47, "least_direct_gap_with_spin_orbit_eV": 2.47}, "structure": {"cell": {"a": 6.524, "b": 9.055, "c": 13.057, "alpha": 77.88, "beta": 87.64, "gamma": 69.07}, "sites": [["Ta", "2i", 0.1294, 0.259, 0.3359], ["P", "2i", 0.0784, 0.0662, 0.8368], ["P", "2i", 0.1242, 0.6087, 0.0688], ["P", "2i", 0.1222, 0.5615, 0.2533], ["P", "2i", 0.3132, 0.8328, 0.171], ["S", "2i", 0.1383, 0.1647, 0.9618], ["S", "2i", 0.1422, 0.2406, 0.7161], ["S", "2i", 0.379, 0.703, 0.0484], ["S", "2i", 0.3792, 0.626, 0.2944], ["Cl", "2i", 0.1306, 0.6176, 0.5532], ["Cl", "2i", 0.1451, 0.6535, 0.7966], ["Cl", "2i", 0.1295, 0.0015, 0.384], ["Cl", "2i", 0.3914, 0.2097, 0.2062], ["Cl", "2i", 0.4056, 0.2403, 0.4493]], "relaxed_in": "r²SCAN+rVV10", "starting_structure": "a calculated one from the Materials Project"}, "ground_state": {"method": "r²SCAN+rVV10", "program": "dft", "energy_above_hull_meV_per_atom": 7, "band_gap_eV": 1.88, "band_gap_with_spin_orbit_eV": 1.8, "magnetic_order": "none"}, "run_times": {"this_property": ["HSE06 single point with band energies (28 atoms, 18 k-points, bands at 8 k-points): 38 s on 32 vCPUs (AMD EPYC).", "HSE06 single point (28 atoms, 6 k-points): 18 s on 16 vCPUs (AMD EPYC).", "HSE06+SOC single point (28 atoms, 6 k-points): 80 s on 16 vCPUs (AMD EPYC).", "Together these used 46 vCPU-minutes."]}}